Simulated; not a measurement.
{"formula": "Zr4CN3", "space_group": "Pm-3m", "property": "plasma frequency and Fermi velocity", "method": {"name": "r²SCAN", "program": "The DFT code and BoltzTraP2 26.3.1", "known_error": "In our tests on 28 metals, its plasma frequencies missed the measured ones by 13% in the median and were mostly too high, most of all in the magnets Fe and FeSn, at 1.7 and 2.6 times the measured."}, "notes": ["BoltzTraP2 interpolated the bands from 91 irreducible k-points. The sums over the Fermi surface are at 300 K, without spin–orbit coupling. The plasma frequency is Drude's, unscreened. All electrons are taken to have one mean free path λ, which isn't calculated. Correlations that make electrons heavier are left out."], "structure": {"cell": {"a": 4.617}, "sites": [["Zr", "1a", 0, 0, 0], ["Zr", "3c", 0, 0.5, 0.5], ["C", "1b", 0.5, 0.5, 0.5], ["N", "3d", 0.5, 0, 0]], "relaxed_in": "r²SCAN", "starting_structure": "a calculated one from the Alexandria database"}, "values": {"plasma_frequency_eV": 7.11, "rms_fermi_velocity_1e5_m_per_s": 9.08, "resistivity_times_mean_free_path_1e-16_ohm_m2": 9.06}, "ground_state": {"method": "r²SCAN", "program": "dft", "energy_above_hull_meV_per_atom": 5, "magnetic_order": "none"}, "run_times": {"this_property": ["r²SCAN single point with band energies, 2 runs (8 atoms, 500 k-points): 6 s (bands at 40 k-points) and 8 s (bands at 91 k-points) on 4 vCPUs (AMD EPYC).", "r²SCAN single point with band energies (8 atoms, 500 k-points, bands at 320 k-points): 8 s on 16 vCPUs (AMD EPYC).", "BoltzTraP2, band interpolation and Boltzmann transport, 2 runs (8 atoms, 6 bands): 11 s (40 irreducible k-points) and 11 s (91 irreducible k-points) on 4 vCPUs (AMD EPYC).", "Together these used 4.5 vCPU-minutes."]}}